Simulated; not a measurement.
{"film": "HfSi", "face": "HfSi(210)", "precursor": "Hf(N(CH3)2)4", "co_reactants": ["SiH2I2"], "about": "A calculated cycle of thermal atomic layer deposition (ALD), in growth on one face of the film itself, so it says nothing of nucleation on another material. Its values are calculated, and use a measurement only where they say so. The precursor and the process may never have been tried, and volatility wasn't calculated. * marks an adsorbed species, (g) a gas and (s) a solid. Formulas show which atoms are joined, and no multiple bonds.", "caveat": "In rev-vdW-DF2's tests of this slab with Cl, CO and an adatom, a finer k-mesh than the energies' moved an energy of adsorption by up to 0.004 eV (0.2%), a wider cell (where the site was the same) by 0.009 eV (0.5%), and more held layers by 0.07 eV (4.1%), where the percentages are of those energies' mean size.", "series": ["Thermal ALD on HfSi(210) with SiH2I2, in which the metal's precursor changes", "Thermal ALD on HfSi(210) from Hf(N(CH3)2)4, in which the co-reactant changes", "Thermal ALD from Hf(N(CH3)2)4 and SiH2I2, in which the film or its face changes"], "conditions": "Hf(N(CH3)2)4 at 10 Pa for 2 s, then SiH2I2 at 100 Pa for 10 s, each followed by 5 s in vacuum.", "method": {"slab": "The slab was cut from the crystal at rev-vdW-DF2's lattice (a = 6.878, b = 3.778, c = 5.234 Å), and is 6.0 Å thick, with its lowest 42% of atoms held and Si outermost. In rev-vdW-DF2 it had the lowest surface energy of 39 endings of 9 low-index faces that aren't polar, each in its smallest cell, at chemical potentials midway between those of the film's equilibria with its two neighbouring solids.", "dft": "Plane-wave PAW DFT in our DFT code. Each adsorbed fragment and each step was calculated alone on a slab about 11 to 14 Å wide. Learned potentials proposed poses and paths, and rev-vdW-DF2 gave the structures and the adsorbates' harmonic vibrations. r²SCAN+rVV10, optB88-vdW and RPBE are single points on those. optB88-vdW is close kin to rev-vdW-DF2, so their agreement shows little. RPBE has no dispersion, and can leave a molecule unbound on those structures, which acts as a false barrier to its landing, so its kinetics means little for bulky precursors.", "network": "The steps were listed by rule: the loss of each ligand, the scissions of small fragments, chosen transfers of H and of ligands, and the ways to volatile products. A step outside that list may be faster. A metal complex or silane that any of our cycles doses is taken only in the pose in which it lands, even where a step makes it on the face. Some have a form that is lower by 0.2 to about 2 eV, so such a step can be far too slow. A larger ligand breaks down only by the one or two routes that a rough search with the learned potential PET-MAD found easiest, and takes H in one order. That choice matters: for one Ru precursor, adding other cycles' carbon fragments cut the growth 7 to 600 times, and the precursor's own deposition thousands of times.", "rates": "Harmonic transition-state theory, on the adsorbates' own modes less a saddle's lowest, with those under 50 cm⁻¹ raised to that, and ideal gases with their full entropy. There's no tunnelling, and equivalent paths count once. Diffusion and a molecule's landing in its adsorbed state are assumed to have no barrier. An atom joins or leaves a solid, with no barrier, as a bare adatom. On a flat face a lone one usually lies well above the solid, so the last ligand may leave more easily at a real step or island. A metal atom can also do so with one of the face's O, as at a kink, and in a further run with one halogen. Either can give etching, which may or may not be real. Where DFT's layers of a compound film's own elements, or of Al or Zn, gather into islands, atoms also pass straight between those and the solids, which can speed etching as well as growth, though a step's values are a lone adatom's. Other atoms first have to leave theirs.", "simulation": "Our own mean-field rate equations, with 15 sites a nm² and nothing fitted to measurements, ran from the clean face for up to 100 cycles. Residues can go on building up for thousands, so even a growth that isn't marked as still changing may later fall, or stop. By-products never return, one with a metal, Si or B but no C or H leaves no faster than its vapour pressure in that functional allows (where it isn't also a reactant, and the calculated solids and 100 Pa of O2 can make it up; RPBE's is often many powers of ten above the others', and can give false etching), and the face keeps its structure. In a cycle, residues stay on top and block the face, and a solid that their chemical potentials favour is only noted. The precursor was also run by itself, on the steps that all its cycles on this face share, and once more with its metal's carbides, nitrides, oxides and phosphides free to grow and one atomic layer of the film within reach. Any carbon of its own can also become graphite, with no barrier, in a third such run, and in no other. In those three its own O, and its N except on a nitride, are crowded as its other fragments are. No other solid has a surface of its own, so the model can miss the growth of an oxide that ends a real window. The cycles ended sooner only where they repeated exactly, or were very slow to integrate. Any others are marked as still changing if their deposit varied by over 5% plus 0.005 atoms a nm² in the last 30, unless they swing. A swing's mean can depend on the time steps. The metal and each calculated compound of the film's two elements can grow, with no barrier to nucleation or to mixing, though a bare metal atom reaches a compound only through its pure solid, and one atomic layer of the earlier film can react in each cycle, or in the whole of a reactant's run by itself. Many windows rest on that depth. Si or B that nothing takes up stays adsorbed, so its dose limits itself by assumption. Bare foreign adatoms that are under 1e-20 a site name no solid, unless the face also holds islands of them, or bare carbon chains.", "crowding": "A fragment's binding weakens as in DFT's layers of it, or of one with the same two or more atoms other than H, and steeply beyond the densest, which a small cell can make too sharp for a large ligand. Any other, and NH3, is raised by the layer's spreading pressure times its van der Waals footprint, and if it's volatile by at most its binding. Any attraction in DFT's layers is left out, unless single atoms gather into islands. A gas with a calculated vapour pressure counts as volatile above 1e-4 Pa, a sharp switch that can itself start or stop the growth. Only this cycle's own layers lend their curves, so another cycle on this face may crowd the same fragment differently. A molecule that may lie on top of the layer takes almost no room, so one that evaporates slowly can pile up past a layer. A metal complex's saddle is raised as its reactants are, and any other by the mean of its two sides. There are no hydrogen bonds between unlike species, so NH3 and H2O are hindered too much. In 5678 of our rev-vdW-DF2 calculations of a fragment or a saddle in a layer of another, made after this rule was chosen, the mean rise was 0.52 eV, and 0.80 eV by this rule, whose mean error was 0.50 eV (77% of the rises' mean size). 40% of those layers were of O, CO, Cl or F, and 75% on pure metals. A full layer can jam, since a step's products need their whole size in it, which can give a false lack of growth. Growth can be very sensitive to those sizes: making one residue 7% smaller cut one cycle's a hundredfold, and giving fragments that differ only in H their own sizes, in place of one, moved some onsets by over 200 K, in several functionals alike. The model also assumes that H crowds only H, that bare metal atoms crowd only each other, that a co-reactant's own O, N, halogen, Si, B, Al or Zn species crowd only each other (but for O beside a halide or oxide precursor), and that all the rest crowd each other. In DFT's layers those groups do crowd each other. The assumption stands in for a real layer's defects and for reactions on top of it, so the groups' amounts can add up to more than a real face holds. One further run has a single group. Where a layer was calculated in two cells, and its lone fragment binds more strongly in the wider one than in the narrower, that gain is left out, as is any smaller repulsion."}, "checks_against_measurements": ["This model missed our pass mark against published processes (70% of each outcome right, and temperatures within 50 K, better than guessing their median and 75% in order). So did an earlier version, whose cases guided its changes. It ran at its own doses, on flat faces, and is fitted to no case, but wasn't built blind to any. Growth counted, self-limited or not, at any temperature that the paper tried, unless one foreign solid stayed favoured. The figures are rev-vdW-DF2's. Its new cases are too few for a pass. Of 6 processes that grew the metal, it grew it in 3, but all of those are just old cases with one more dose. In 6 that grew an oxide or a nitride, it grew no metal, but nothing else either. For 7 precursors, its temperatures of decomposition were a mean 219 K from the published ones (42% of the absolute temperature; +162 K with its sign), or 120 K (23%; +40 K) if their carbon can become graphite, against 85 K for guessing their median. Many of the published ones are only upper bounds, and one is disputed. On the old cases, which are no test of the changes, it grew the metal in 19 of the 24 that did (RPBE in 4, and rev-vdW-DF2 in 2 if every adsorbate crowds every other), and wrongly in 3 of the 11 that didn't. It was off by 78 K (16%; +58 K) in 18 lowest reported temperatures of growth, against 47 K for guessing, and by 267 K (50%; +255 K) in 8 of decomposition, or 126 K (24%; +37 K) with graphite, against 86 K. Temperatures outside 50 to 650 °C count as those ends, and without graphite 9 of the 15 precursors didn't decompose below 650 °C. Most of the processes that grew the metal burn the ligands of Ru, Rh or Ir, and none confirms the model's growth from a chloride, or of a silicide or an aluminide.", "The model also missed our pass mark on published processes for Co, Cu, Ni, Pt, W and four nitrides, with no silicide or aluminide among them. They were listed beforehand, but the model was then changed after runs on closely related cycles, and a few weren't calculated. In rev-vdW-DF2 it grew the metal in 13 of 15 that did (7 if every adsorbate crowds every other, and 4 in RPBE), though two of those were only a Cu precursor's own decomposition. The count stayed at 13 until more of nitrogen's steps were added, which made it 14, but that came after these results had been seen, so the gain is no test. It grew the metal in just 2 of 12 more that had been set aside as poorer tests. It grew a conducting nitride in 2 of 10 that did, and only from 450 °C. Of 28 that gave an oxide, another nitride or nothing, it wrongly grew the conductor in 11 (4 with that crowding), and nothing in 14. With O₂ or O₃ as the only co-reactant, all 12 processes of Co, Cu, Ni and W really gave oxides, but it gave the metal in 7. It was off by a mean 122 K (23% of the absolute temperature; +89 K with its sign) in 11 lowest reported temperatures of growth, most of all on the nitrides, against 79 K for guessing their median. In 11 temperatures of decomposition, many only bounds and none on Cu or Ni, it was off by 264 K (51%; +264 K), or 135 K (26%; +84 K) with graphite, against 66 K. Those figures count as 650 °C the 2 that didn't grow below that, and the 7 that didn't decompose (1 with graphite).", "Against the tabulated enthalpies of 26 whole reactions of 12 precursors (halides, carbonyls and RuO₄), for each molecule of precursor, the mean absolute error was 1.57 eV (47% of the mean size) in rev-vdW-DF2, 1.59 (47%) in r²SCAN+rVV10, 1.94 (57%) in optB88-vdW and 1.76 (52%) in RPBE. Every one was too far uphill in every method, so the methods' spread doesn't show this error. VASP repeated three of them in all but RPBE, and was a further 0.05 to 0.36 eV uphill (2% to 13% of the error). In rev-vdW-DF2, 93 differences between them of over 0.3 eV (5.1 on average) were 15% off, and 95% had the right sign. So rev-vdW-DF2 missed our pass mark (0.5 eV and 15%). For 3 that burn two precursors' ligands, the mean absolute error was 5.53 eV (8.9% of the mean size) in rev-vdW-DF2, 4.46 (7.1%) in r²SCAN+rVV10, 5.67 (9.1%) in optB88-vdW and 4.88 (7.8%) in RPBE. So rev-vdW-DF2 missed our pass mark (the same).", "Against 15 barriers of small molecules on Ru, Rh, Ir and NiAl, derived from measurements (three are those of functionals that match molecular beams, one of them RPBE), the mean absolute error was 0.41 eV (46% of the mean size) in rev-vdW-DF2, 0.50 (55%) in r²SCAN+rVV10, 0.35 (39%) in optB88-vdW and 0.16 (18%) in RPBE. On average rev-vdW-DF2 put the 7 from the gas 0.56 eV (77%) too low, the 5 splittings on the surface 0.29 eV (31%) too low and the 3 recombinations 0.28 eV (22%) too high. In rev-vdW-DF2, 29 differences between them of over 0.2 eV (0.87 on average) were 58% off, and 86% had the right sign. So rev-vdW-DF2 missed our pass mark (0.2 eV and 25%, with differences under 50% off and 85% right in sign). RPBE met it. Trends between faces are barely tested. No measured case had a halogen, a precursor or a large ligand, or was on Mo or a silicide.", "Against 9 binding energies of H, O and small molecules on Ru, Rh and Ir, derived from measurements, the mean absolute error was 0.33 eV (29% of the mean size) in rev-vdW-DF2, 0.49 (43%) in r²SCAN+rVV10, 0.33 (29%) in optB88-vdW and 0.29 (25%) in RPBE. In rev-vdW-DF2, all of them were too strong. RPBE's error is mostly that of NH₃ and two alkanes, which it binds too weakly or not at all. In rev-vdW-DF2, 7 differences between them of over 0.2 eV (0.61 on average) were 25% off, and 100% had the right sign. So rev-vdW-DF2 missed our pass mark (0.2 eV and 25%, with differences under 50% off and 85% right in sign). Trends between faces are barely tested. No measured case had a halogen, a precursor or a large ligand, or was on Mo or a compound."], "this_network": {"fragments": 76, "steps": {"with a saddle": 108, "with no saddle on their lowest proposed path": 5, "with an estimated top": 5, "dropped, since a fragment of theirs falls apart by itself": 1}, "layers": 17}, "how_steps_are_given": "Each functional's list is the reaction energy and the barrier (electronic, in eV), and log10 of the rate constant per second at 200, 300 and 400 °C. All are for the bare face, and count from reactants that lie apart, so crowding changes them. A rate is the constant times each reactant's coverage, and a landing's is for one site at its dose's pressure. The bonds and the prefactor are rev-vdW-DF2's, and the prefactor goes with the electronic barrier at 300 °C. The lists of fastest steps rank only scissions, chosen transfers and desorption, and not additions or most other reverse steps, which may be faster.", "cycle": {"simulation": "rev-vdW-DF2's at 250 °C", "outcome": "unlimited growth, off the film's composition, with solid C favoured; the precursor by itself deposits more if its residues can form HfC", "its last cycle's balance for each Hf atom, to two figures, without traces but with side reactions, which an endless supply of gas can make huge": "0.99 Hf(N(CH3)2)4(g) + 210 SiH2I2(g) → 0.99 HfSi2(s) + 1.9 SiI4(g) + 3.7 CH3NCH2(g) + 210 SiI2(g) + 0.25 C2H2(g) + 0.12 HCN(g) + 210 H2(g) + 0.052 I2(g)", "doubt": "For its gases to leave at 250 °C, the model's crowding has to weaken their binding: SiI2's by at least 1.3 eV and SiI4's by at least 1.6 eV. On a real face they may stay, or react in another way.", "route": "One closed route along that cycle's net flows, for one unit of HfSi2. Others run beside it, so its net reaction needn't be the balance.", "net": {"reaction": "Hf(N(CH3)2)4(g) + 4 SiH2I2(g) → HfSi2(s) + 2 SiI4(g) + 4 CH3NCH2(g) + 6 H2(g)", "electronic energy, and free energy at 200, 300 and 400 °C with each gas at 1 bar, in eV": {"rev-vdW-DF2": [4.58, -0.13, -0.95, -1.77], "r²SCAN+rVV10": [5.33, 0.62, -0.2, -1.03], "optB88-vdW": [5.0, 0.3, -0.52, -1.35], "RPBE": [4.42, -0.28, -1.1, -1.93]}, "agreement": "The functionals agree on the sign at 300 °C, where they differ by up to 0.90 eV, or 130% of its mean size."}, "doses": [{"dose": "Hf(N(CH3)2)4", "sum": "Hf(N(CH3)2)4(g) → Hf(CH3NCH2)(N(CH3)2)* + 2 CH3NCH2(g) + 3/2 H2(g)", "steps": [{"step": "Hf(N(CH3)2)4(g) → Hf(N(CH3)2)4*", "rev-vdW-DF2": [-2.79, 0.0, 3.6, 3.6, 3.6], "r²SCAN+rVV10": [-3.09, 0.0, 3.6, 3.6, 3.6], "optB88-vdW": [-2.88, 0.0, 3.6, 3.6, 3.6], "RPBE": [0.2, 0.2, -10.2, -9.6, -9.1]}, {"step": "Hf(N(CH3)2)4* → Hf(N(CH3)2)3* + N(CH3)2*", "rev-vdW-DF2": [-0.46, 8.5, 9.3, 9.9], "r²SCAN+rVV10": [-0.4, 8.0, 8.9, 9.5], "optB88-vdW": [-0.47, 8.5, 9.3, 9.8], "RPBE": [-1.03, 0.25, 10.5, 11.0, 11.3], "bonds_at_the_saddle": "Hf–N 3.17 Å", "log10_prefactor": 13.1}, {"step": "Hf(N(CH3)2)3* → Hf(N(CH3)2)2* + N(CH3)2*", "rev-vdW-DF2": [0.84, 1.38, -0.5, 2.0, 3.8], "r²SCAN+rVV10": [0.99, 1.57, -2.6, 0.3, 2.4], "optB88-vdW": [0.89, 1.34, -0.1, 2.4, 4.1], "RPBE": [0.78, 1.11, 2.3, 4.4, 5.8], "bonds_at_the_saddle": "Hf–N 3.79 Å", "log10_prefactor": 14.1}, {"step": "Hf(N(CH3)2)2* → Hf(CH3NCH2)(N(CH3)2)* + H*", "rev-vdW-DF2": [0.06, 0.65, 7.2, 8.2, 8.9], "r²SCAN+rVV10": [0.03, 0.69, 6.7, 7.8, 8.5], "optB88-vdW": [0.06, 0.69, 6.8, 7.8, 8.6], "RPBE": [0.14, 0.75, 6.1, 7.3, 8.1], "bonds_at_the_saddle": "C–H 1.56 Å", "log10_prefactor": 13.9}, {"step": "N(CH3)2* → CH3NCH2* + H*", "times": "2", "rev-vdW-DF2": [0.18, 0.87, 4.3, 5.6, 6.6], "r²SCAN+rVV10": [0.19, 0.95, 3.5, 5.0, 6.0], "optB88-vdW": [0.33, 0.95, 3.4, 4.9, 6.0], "RPBE": [0.66, 1.19, 0.9, 2.8, 4.2], "bonds_at_the_saddle": "C–H 1.74 Å", "log10_prefactor": 13.3}, {"step": "CH3NCH2* → CH3NCH2(g)", "times": "2", "rev-vdW-DF2": [1.7, 1.7, 0.5, 3.5, 5.6], "r²SCAN+rVV10": [1.79, 1.79, -0.5, 2.7, 4.9], "optB88-vdW": [1.64, 1.64, 1.0, 4.0, 6.0], "RPBE": [0.64, 0.64, 11.8, 12.8, 13.1], "log10_prefactor": 18.4}, {"step": "2 H* → H2*", "times": "3/2", "rev-vdW-DF2": [0.09, 0.67, 6.5, 7.7, 8.6], "r²SCAN+rVV10": [0.1, 0.71, 6.1, 7.4, 8.3], "optB88-vdW": [0.05, 0.66, 6.6, 7.8, 8.6], "RPBE": [-0.03, 0.62, 7.1, 8.2, 9.0], "bonds_at_the_saddle": "H–H 1.29 Å", "log10_prefactor": 13.6}, {"step": "H2* → H2(g)", "times": "3/2", "rev-vdW-DF2": [0.38, 0.38, 11.0, 11.6, 11.9], "r²SCAN+rVV10": [10.4, 11.1, 11.5], "optB88-vdW": [0.37, 0.37, 11.2, 11.7, 12.1], "RPBE": [0.18, 0.18, 13.0, 13.1, 13.1], "log10_prefactor": 14.9}]}, {"dose": "SiH2I2", "sum": "Hf(CH3NCH2)(N(CH3)2)* + 4 SiH2I2(g) → HfSi2(s) + 2 SiI4(g) + 2 CH3NCH2(g) + 9/2 H2(g)", "steps": [{"step": "Hf(CH3NCH2)(N(CH3)2)* → Hf(N(CH3)2)* + CH3NCH2*", "rev-vdW-DF2": [1.18, 1.65, -3.5, -0.4, 1.8], "r²SCAN+rVV10": [1.4, 1.91, -6.2, -2.7, -0.2], "optB88-vdW": [1.33, 1.68, -3.8, -0.6, 1.6], "RPBE": [1.46, 1.46, -3.0, -0.3, 1.7], "bonds_at_the_saddle": "Hf–N 3.72 Å", "log10_prefactor": 14.1}, {"step": "Hf(N(CH3)2)* → Hf(CH3NCH2)* + H*", "rev-vdW-DF2": [0.21, 0.85, 6.1, 7.5, 8.5], "r²SCAN+rVV10": [0.22, 0.9, 5.6, 7.1, 8.1], "optB88-vdW": [0.23, 0.85, 6.2, 7.6, 8.5], "RPBE": [0.03, 0.59, 8.9, 9.8, 10.5], "bonds_at_the_saddle": "C–H 1.64 Å", "log10_prefactor": 15.0}, {"step": "Hf(CH3NCH2)* → Hf* + CH3NCH2*", "rev-vdW-DF2": [1.04, 1.27, -1.5, 0.9, 2.5], "r²SCAN+rVV10": [1.3, 1.51, -4.0, -1.3, 0.7], "optB88-vdW": [1.11, 1.31, -2.0, 0.5, 2.2], "RPBE": [1.51, 1.75, -6.6, -3.4, -1.1], "bonds_at_the_saddle": "Hf–N 3.95 Å", "log10_prefactor": 12.0}, {"step": "SiH2I2(g) → SiH2I2*", "times": "4", "rev-vdW-DF2": [-2.4, 0.0, 4.7, 4.6, 4.6], "r²SCAN+rVV10": [-2.38, 0.0, 4.7, 4.6, 4.6], "optB88-vdW": [-2.47, 0.0, 4.7, 4.6, 4.6], "RPBE": [-1.2, 0.0, 4.7, 4.6, 4.6]}, {"step": "CH3NCH2* → CH3NCH2(g)", "times": "2", "values": "as above"}, {"step": "SiH2I2* → SiH2I* + I*, with no saddle by assumption", "times": "4", "note": "Many starts of SiH2I2* fell apart as they relaxed on the learned potential PET-MAD, so the simulation lets it split and rejoin with no saddle, beside any path that has one. DFT didn't test that.", "reaction_energy_eV": {"rev-vdW-DF2": -0.4, "optB88-vdW": -0.36, "RPBE": -0.45}}, {"step": "SiH2I* → SiH2* + I*", "times": "4", "rev-vdW-DF2": [-0.23, 0.0, 12.4, 12.4, 12.4], "r²SCAN+rVV10": [-0.27, 0.0, 12.4, 12.4, 12.4], "optB88-vdW": [-0.26, 0.0, 12.5, 12.5, 12.5], "RPBE": [-0.3, 0.0, 12.4, 12.4, 12.4], "bonds_at_the_saddle": "Si–I 3.03 Å", "log10_prefactor": 12.5}, {"step": "SiH2* → SiH* + H*", "times": "4", "rev-vdW-DF2": [0.29, 0.57, 7.9, 8.9, 9.6], "r²SCAN+rVV10": [0.37, 0.62, 7.4, 8.5, 9.2], "optB88-vdW": [0.31, 0.6, 7.6, 8.6, 9.3], "RPBE": [0.38, 0.58, 7.8, 8.8, 9.5], "bonds_at_the_saddle": "Si–H 2.15 Å", "log10_prefactor": 13.9}, {"step": "SiH* → Si* + H*", "times": "4", "rev-vdW-DF2": [-0.11, 0.29, 10.8, 11.2, 11.5], "r²SCAN+rVV10": [-0.16, 0.29, 10.7, 11.1, 11.5], "optB88-vdW": [-0.02, 0.39, 9.7, 10.3, 10.8], "RPBE": [-0.07, 0.35, 10.1, 10.7, 11.1], "bonds_at_the_saddle": "Si–H 1.92 Å", "log10_prefactor": 13.7}, {"step": "Si* + I* → SiI*", "times": "2", "rev-vdW-DF2": [0.34, 7.6, 8.4, 9.0], "r²SCAN+rVV10": [0.46, 0.54, 6.5, 7.5, 8.2], "optB88-vdW": [0.33, 0.45, 7.5, 8.3, 8.9], "RPBE": [0.41, 0.52, 6.8, 7.7, 8.4], "bonds_at_the_saddle": "Si–I 3.13 Å", "log10_prefactor": 12.3}, {"step": "SiI* + I* → SiI2*", "times": "2", "rev-vdW-DF2": [0.08, 0.22, 10.5, 10.9, 11.2], "r²SCAN+rVV10": [0.08, 0.28, 9.9, 10.4, 10.7], "optB88-vdW": [0.12, 0.25, 10.2, 10.7, 11.0], "RPBE": [0.14, 0.35, 9.1, 9.8, 10.2], "bonds_at_the_saddle": "I–Si 3.33 Å", "log10_prefactor": 12.8}, {"step": "SiI2* + 2 I* → SiI4*, with no saddle by assumption", "times": "2", "note": "Many starts of SiI4* fell apart as they relaxed on the learned potential PET-MAD, so the simulation lets it split and rejoin with no saddle, beside any path that has one. DFT didn't test that.", "reaction_energy_eV": {"rev-vdW-DF2": 0.78, "r²SCAN+rVV10": 0.99, "optB88-vdW": 0.88, "RPBE": 1.4}}, {"step": "SiI4* → SiI4(g)", "times": "2", "rev-vdW-DF2": [3.47, 3.47, -19.9, -13.6, -9.3], "r²SCAN+rVV10": [3.29, 3.29, -18.0, -12.1, -7.9], "optB88-vdW": [3.5, 3.5, -20.2, -13.9, -9.4], "RPBE": [1.34, 1.34, 2.8, 5.1, 6.7], "log10_prefactor": 16.9}, {"step": "2 H* → H2*", "times": "9/2", "values": "as above"}, {"step": "H2* → H2(g)", "times": "9/2", "values": "as above"}, {"step": "Hf* → Hf(s)", "reaction_energy_eV": {"rev-vdW-DF2": -1.46, "r²SCAN+rVV10": -1.71, "optB88-vdW": -1.49, "RPBE": -1.51}}, {"step": "1/2 Hf(s) + Si* → 1/2 HfSi2(s)", "times": "2", "reaction_energy_eV": {"rev-vdW-DF2": -0.97, "r²SCAN+rVV10": -1.07, "optB88-vdW": -0.96, "RPBE": -0.96}}]}]}, "competing_reactions": {"fastest_steps_of_each_reactant_and_ligand": {"Hf(N(CH3)2)4*": [{"step": "Hf(N(CH3)2)4* → Hf(N(CH3)2)3* + N(CH3)2*", "values": "as above"}, {"step": "Hf(N(CH3)2)4* → Hf(CH3NCH2)(N(CH3)2)3* + H*", "rev-vdW-DF2": [-0.2, 0.86, 5.5, 6.8, 7.8], "r²SCAN+rVV10": [-0.17, 0.94, 4.6, 6.1, 7.1], "optB88-vdW": [-0.14, 0.92, 4.9, 6.3, 7.3], "RPBE": [-0.02, 0.94, 4.7, 6.1, 7.2], "bonds_at_the_saddle": "C–H 1.65 Å", "log10_prefactor": 14.4}, {"step": "Hf(N(CH3)2)4* + H* → Hf(N(CH3)2)3* + HN(CH3)2*", "note": "Its top is the highest of several saddles.", "rev-vdW-DF2": [-0.87, 1.03, 2.1, 4.0, 5.4], "r²SCAN+rVV10": [-0.91, 1.09, 1.5, 3.6, 5.0], "optB88-vdW": [-0.85, 1.07, 1.7, 3.7, 5.1], "RPBE": [-1.49, 0.96, 2.8, 4.6, 5.9], "bonds_at_the_saddle": "Hf–N 2.37 Å, N–H 1.42 Å", "log10_prefactor": 13.1}, {"step": "Hf(N(CH3)2)4* → Hf(N(CH3)2)4(g)", "rev-vdW-DF2": [2.79, 2.79, -5.1, -0.1, 3.4], "r²SCAN+rVV10": [3.09, 3.09, -8.2, -2.7, 1.2], "optB88-vdW": [2.88, 2.88, -6.0, -0.8, 2.8], "RPBE": [-0.2, 0.0, 13.0, 13.1, 13.1], "log10_prefactor": 24.5}], "SiH2I2*": [{"step": "SiH2I2* → SiH2I* + I*", "note": "Its lowest proposed path had no saddle. Any further barrier is the height of a pose on that path over the lowest one.", "rev-vdW-DF2": [-0.4, 0.0, 13.0, 13.1, 13.1], "r²SCAN+rVV10": [0.0, 13.0, 13.1, 13.1], "optB88-vdW": [-0.36, 0.0, 13.0, 13.1, 13.1], "RPBE": [-0.45, 0.0, 13.0, 13.1, 13.1], "log10_prefactor": 13.1}, {"step": "SiH2I2* → SiHI2* + H*", "rev-vdW-DF2": [-0.12, 0.51, 7.3, 8.1, 8.7], "r²SCAN+rVV10": [-0.08, 0.46, 7.8, 8.6, 9.1], "optB88-vdW": [-0.04, 0.68, 5.5, 6.6, 7.4], "RPBE": [0.0, 0.46, 7.9, 8.6, 9.1], "bonds_at_the_saddle": "Si–H 2.03 Å", "log10_prefactor": 12.6}, {"step": "SiH2I2* → SiH2I2(g)", "rev-vdW-DF2": [2.4, 2.4, -8.7, -4.4, -1.4], "r²SCAN+rVV10": [2.38, 2.38, -8.4, -4.2, -1.2], "optB88-vdW": [2.47, 2.47, -9.5, -5.0, -1.9], "RPBE": [1.2, 1.2, 4.1, 6.1, 7.6], "log10_prefactor": 16.7}], "N(CH3)2*": [{"step": "N(CH3)2* → CH3NCH2* + H*", "values": "as above"}]}, "the_precursor_alone": {"about": "One dose and purge of the precursor on the clean face at 400 °C, in rev-vdW-DF2's simulation.", "gases_given_off_less_taken_up_per_nm2": {"H2(g)": 16, "CH3NCH2(g)": 8.3, "Hf(N(CH3)2)4(g)": -3.2, "HCN(g)": 2.5, "HN(CH3)2(g)": 0.074, "C2H2(g)": 0.025}, "left_on_each_nm2": {"C2*": 3.3, "N*": 2.1}, "one_of_its_routes": "2 HfSi(s) + Hf(N(CH3)2)4(g) → Hf3Si2(s) + 4 CH3NCH2(g) + 2 H2(g)", "steps": [{"step": "Hf(N(CH3)2)4(g) → Hf(N(CH3)2)4*", "values": "as above"}, {"step": "Hf(N(CH3)2)4* → Hf(N(CH3)2)3* + N(CH3)2*", "values": "as above"}, {"step": "Hf(N(CH3)2)3* → Hf(N(CH3)2)2* + N(CH3)2*", "values": "as above"}, {"step": "Hf(N(CH3)2)2* → Hf(CH3NCH2)(N(CH3)2)* + H*", "values": "as above"}, {"step": "Hf(CH3NCH2)(N(CH3)2)* → Hf(N(CH3)2)* + CH3NCH2*", "values": "as above"}, {"step": "Hf(N(CH3)2)* → Hf(CH3NCH2)* + H*", "values": "as above"}, {"step": "Hf(CH3NCH2)* → Hf* + CH3NCH2*", "values": "as above"}, {"step": "N(CH3)2* → CH3NCH2* + H*", "times": "2", "values": "as above"}, {"step": "CH3NCH2* → CH3NCH2(g)", "times": "4", "values": "as above"}, {"step": "2 H* → H2*", "times": "2", "values": "as above"}, {"step": "H2* → H2(g)", "times": "2", "values": "as above"}, {"step": "Hf* → Hf(s)", "values": "as above"}, {"step": "3 HfSi(s) → Hf3Si2(s) + Si*", "times": "2/3", "reaction_energy_eV": {"rev-vdW-DF2": 1.0, "r²SCAN+rVV10": 1.15, "optB88-vdW": 0.97, "RPBE": 1.0}}, {"step": "1/2 Hf(s) + Si* → 1/2 HfSi2(s)", "times": "2", "values": "as above"}, {"step": "3/4 HfSi2(s) → 1/4 Hf3Si2(s) + Si*", "times": "4/3", "reaction_energy_eV": {"rev-vdW-DF2": 0.41, "r²SCAN+rVV10": 0.43, "optB88-vdW": 0.4, "RPBE": 0.39}}]}, "by_thermodynamics": {"about": "Each reactant's most favourable overall reaction by itself or with the film, whatever its rate, among the calculated solids and this network's gases, by rev-vdW-DF2's free energy at 300 °C.", "Hf(N(CH3)2)4": {"reaction": "22 HfSi(s) + Hf(N(CH3)2)4(g) → 11 HfSi2(s) + 8 HfC(s) + 4 HfN(s) + 12 H2(g)", "electronic energy, and free energy at 200, 300 and 400 °C with each gas at 1 bar, in eV": {"rev-vdW-DF2": [-8.68, -17.32, -18.51, -19.75], "r²SCAN+rVV10": [-7.65, -16.3, -17.49, -18.73], "optB88-vdW": [-9.53, -18.18, -19.36, -20.61], "RPBE": [-3.01, -11.66, -12.85, -14.09]}, "agreement": "The functionals agree on the sign at 300 °C, where they differ by up to 6.51 eV, or 38% of its mean size."}, "SiH2I2": {"reaction": "2 HfSi(s) + SiH2I2(g) → 3/2 HfSi2(s) + 1/2 HfI4(g) + H2(g)", "electronic energy, and free energy at 200, 300 and 400 °C with each gas at 1 bar, in eV": {"rev-vdW-DF2": [-0.69, -0.93, -0.97, -1.02], "r²SCAN+rVV10": [-0.55, -0.79, -0.83, -0.88], "optB88-vdW": [-0.67, -0.91, -0.95, -1.0], "RPBE": [-0.5, -0.74, -0.78, -0.83]}, "agreement": "The functionals agree on the sign at 300 °C, where they differ by up to 0.19 eV, or 22% of its mean size."}}, "decomposition_in_the_gas": {"method": "Single points in Gaussian bases in our DFT code, on PBE0-D3(BJ) structures, for the single steps that a search with the learned potential OrbMol-v2 found likeliest. Saddles have transition-state theory's rates, and bonds that break without one a ceiling, from rejoining at every collision. The rates are for 10 Pa of the vapour in 100 Pa of N2, and are forward ones alone, so less is lost where the products rejoin. Surfaces, chains and routes of several steps aren't counted, and can be far faster. Against 5 measured rates of silanes' and aluminium alkyls' eliminations at high pressure, the rates were off by a mean factor of 18.1 in ωB97M-V, 19.8 in PBE0-D3(BJ) and 86.0 in r²SCAN-D4. As free-energy barriers, in ωB97M-V, 8 differences between them of over 0.2 eV (0.68 on average) were 29% off, and 100% had the right sign. So ωB97M-V missed our pass mark (tenfold, with differences under 50% off and 85% right in sign). No transition metal's rate was checked, nor the slowing at low pressure. These rates aren't in the simulation.", "Hf(N(CH3)2)4": {"fastest_at_400_°C": "Hf(N(CH3)2)4 → HfH(N(CH3)2)3 + CH3NCH2", "log10 of the calculated channels' forward rate per second at 200, 300 and 400 °C": {"ωB97M-V": [-6.4, -2.9, -0.3], "PBE0-D3(BJ)": [-7.8, -3.7, -0.5], "r²SCAN-D4": [-6.8, -3.3, -0.6], "ωB97M(2)": [-6.7, -3.2, -0.6]}}, "SiH2I2": {"fastest_at_400_°C": "SiH2I2 → SiHI + HI", "log10 of the calculated channels' forward rate per second at 200, 300 and 400 °C": {"ωB97M-V": [-13.2, -8.7, -5.7], "PBE0-D3(BJ)": [-14.2, -9.5, -6.2], "r²SCAN-D4": [-14.1, -9.3, -6.1], "ωB97M(2)": [-13.8, -9.3, -6.1], "CCSD(T)": [-13.5, -9.0, -5.8]}}}}, "simulated_growth": {"about": "Simulated every 25 °C. Growth is the metal's atoms a nm² in the last cycle, and counts from 0.15. It's unlimited, as in chemical vapour deposition, if it's over 30 or if a dose of the precursor by itself still deposits over a quarter as much after 200 to 1,900 s of it, on the shared steps, which lack any traps or routes that this cycle's add. That deposit may then still be changing, by tenfold or more. What one reactant deposits otherwise is named at about that share, and etching is a net loss of the metal. Such rates assume an endless supply of gas. Self-limited growth needn't be saturated, since the cycle may clear the residues that stop a reactant by itself. A window is where growth is self-limited, the metal's share of the deposit is within 9 at.% of the film's, the precursor doesn't go on depositing with its residues, and no foreign solid is named. One is named only if it's favoured at the end of every dose (in unlimited growth, of the precursor's), among the elements and the incomplete set of compounds, nearly all binary, that were calculated. The face also has to hold over one atom a nm² of each of its foreign elements, even if only in whole ligands, so a solid may be favoured within a window too. Of several, the one that gains most for each of its atoms is named, though another may be more stable. All four functionals put every checked deposition from a halide, a carbonyl or RuO4 too far uphill, by about half of its enthalpy's mean size, so a lack of growth, or etching, may be false even where they agree.", "doubt": "Any metal from the precursor by itself grows at this compound face's rates, though it would soon cover the face, so such growth may be false. The precursor's carbon has no sink in the model's main runs, so any that stays shuts the face, and limits the growth by assumption. A lack of deposition by the precursor alone, or a window's upper end, is therefore no sign that it's stable. In the other limit, if its carbon can also become graphite with no barrier, which may be too easy, the precursor alone first goes on depositing at 250 °C in rev-vdW-DF2. Only bare C atoms and chains become graphite, so any other fragments can jam the face, and delay that by over 100 K. Near or below the simulated amounts of N*, DFT's layers rebuild the face or react, so their saturation is unsure, and a real face may go on reacting.", "rev-vdW-DF2": {"outcomes": {"50 to 225 °C": "no growth of HfSi, with solid C favoured", "250 to 275 °C": "unlimited growth, off the film's composition, with solid C favoured; the precursor by itself deposits more if its residues can form HfC", "300 to 325 °C": "no growth of HfSi, with solid C favoured", "350 °C": "no growth of HfSi, with solid C favoured; the precursor by itself deposits more if its residues can form HfC", "375 to 650 °C": "no growth of HfSi, with solid C favoured"}, "°C": [100, 150, 200, 250, 300, 350, 400], "Hf in a cycle": [0, 0, 0.014, 0.22, 0.11, 0.073, 0.07], "Si in a cycle": [0, 0, 0.028, 0.22, 0.15, 0.14], "Hf from the precursor alone, with no sink for its carbon": [0, 0, 0, 0.14, 0.027, 0.02, 0.011], "the same if its residues can form solids": [0, 0, 0, 0.2, 0.12, 0.23, 0.027], "Hf from the precursor alone, if its residues can form solids, and its carbon graphite, with no barrier": [0, 0, 0, 0.21, 3.3, 24, 200], "still_changing_in_the_last_cycle": "250 °C", "C left in broken ligands by its first dose": [1.4, 1.1, 3.7, 4.4, 6.0, 6.6, 6.6], "at_225_°C_where_the_cycles_give_no_growth": {"left_on_each_nm2": {"Si*": 15, "Hf(CH3NCH2)(N(CH3)2)*": 1.8, "N*": 0.75, "C2*": 0.41}, "most_limiting_step": "Hf(CH3NCH2)(N(CH3)2)* → Hf(N(CH3)2)* + CH3NCH2*, in the dose and purge of SiH2I2. Its barrier on the bare face is 1.65 eV. Made ten times faster both ways, it raises the growth a few cycles later from 0.1 to 0.38, the most of 26 tried that pile up no residue. Over the last 20 of 200 more cycles the mean growth is 0.27 with that haste, and 0.098 without."}}, "r²SCAN+rVV10": {"outcomes": {"50 to 75 °C": "no growth of HfSi, with solid SiC favoured", "100 to 150 °C": "no growth of HfSi, with solid C favoured", "175 to 250 °C": "no growth of HfSi, with solid SiC favoured", "275 to 300 °C": "no growth of HfSi, with solid C favoured", "325 to 400 °C": "no growth of HfSi, with solid SiC favoured", "425 to 550 °C": "no growth of HfSi, with solid C favoured", "575 to 650 °C": "no growth of HfSi, with solid SiC favoured"}, "°C": [100, 150, 200, 250, 300, 350, 400], "Hf in a cycle": [0, 0, 0, 0, 0.087, 0.09, 0.042], "Si in a cycle": [0, 0, 0, 0, 0.17, 0.18, 0.085], "Hf from the precursor alone, with no sink for its carbon": [0, 0, 0, 0, 0.03, 0.022, 0.021], "the same if its residues can form solids": [0, 0, 0, 0, 0.03, 0.1, 0.044], "Hf from the precursor alone, if its residues can form solids, and its carbon graphite, with no barrier": [0, 0, 0, 0, 0.031, 0.53, 4.4], "earlier_cycles_that_did_grow_where_the_last_doesn't,_if_ten_or_more": {"325 °C": 16}, "C left in broken ligands by its first dose": [0.93, 0.89, 0.3, 2.3, 4.3, 4.9, 6.3], "at_400_°C_where_the_cycles_give_no_growth": {"left_on_each_nm2": {"Si*": 15, "C2*": 3.1, "N*": 2.7}, "most_limiting_step": "Hf(N(CH3)2)4* → Hf(N(CH3)2)3* + N(CH3)2*, in the dose and purge of Hf(N(CH3)2)4. Its barrier on the bare face is 0.48 eV. Made ten times faster both ways, it raises the growth a few cycles later from 0.042 to 0.28, the most of 34 tried that pile up no residue. Over the last 20 of 200 more cycles the mean growth is 0.28 with that haste, and 0.043 without."}}, "optB88-vdW": {"outcomes": {"50 to 75 °C": "no growth of HfSi, with solid C favoured", "100 to 200 °C": "no growth of HfSi, with solid SiC favoured", "225 °C": "no growth of HfSi, with solid C favoured", "250 °C": "no growth of HfSi, with solid SiC favoured", "275 to 300 °C": "no growth of HfSi, with solid Si3N4 favoured; the precursor by itself deposits more if its residues can form HfC", "325 to 650 °C": "unlimited growth, off the film's composition, with solid C favoured; the precursor by itself deposits more if its residues can form HfC"}, "°C": [100, 150, 200, 250, 300, 350, 400], "Hf in a cycle": [0, 0, 0, 0.088, 0.061, 0.61, 0.46], "Si in a cycle": [0, 0, 0.01, 0.18, 0.12, 1.2, 0.92], "Hf from the precursor alone, with no sink for its carbon": [0, 0, 0, 0.069, 0.2, 0.25, 0.29], "the same if its residues can form solids": [0, 0, 0, 0.082, 0.98, 0.87, 3.2], "Hf from the precursor alone, if its residues can form solids, and its carbon graphite, with no barrier": [0, 0, 0, 0.077, 0.79, 12, 100], "still_changing_in_the_last_cycle": "250 to 300 °C", "earlier_cycles_that_did_grow_where_the_last_doesn't,_if_ten_or_more": {"250 °C": 41, "275 °C": 38, "300 °C": 62}, "C left in broken ligands by its first dose": [0.33, 0.28, 3.1, 4.3, 5.6, 6.5, 6.6], "at_300_°C_where_the_cycles_give_no_growth": {"left_on_each_nm2": {"N*": 15, "Si*": 15, "C2*": 0.19}, "most_limiting_step": "Hf(CH3NCH2)(N(CH3)2)* → Hf(N(CH3)2)* + CH3NCH2*, in the dose and purge of Hf(N(CH3)2)4. Its barrier on the bare face is 1.68 eV. Made ten times faster both ways, it raises the growth a few cycles later from 0.052 to 0.15, the most of 40 tried that pile up no residue. Over the last 20 of 200 more cycles the mean growth is 0.14 with that haste, and 0.0066 without."}}, "RPBE": {"outcomes": {"50 to 650 °C": "no growth of HfSi"}, "°C": [100, 150, 200, 250, 300, 350, 400], "Hf in a cycle": [0, 0, 0, 0, 0, 0, 0], "Si in a cycle": [0, 0, 0, 0, 0, 0, 0], "Hf from the precursor alone, with no sink for its carbon": [0, 0, 0, 0, 0, 0, 0], "Hf from the precursor alone, if its residues can form solids, and its carbon graphite, with no barrier": [0, 0, 0, 0, 0, 0, 0], "C left in broken ligands by its first dose": [0, 0, 0, 0, 0, 0, 0], "at_400_°C_where_the_cycles_give_no_growth": {"left_on_each_nm2": {"Si*": 15}}}, "rev-vdW-DF2, if every adsorbate crowds every other": {"50 °C": "no growth of HfSi, with solid HfC favoured", "75 to 200 °C": "no growth of HfSi, with solid C favoured", "225 to 250 °C": "no growth of HfSi", "275 to 325 °C": "no growth of HfSi, with solid Si3N4 favoured; the precursor by itself deposits more if its residues can form Hf3N4", "350 to 425 °C": "no growth of HfSi, with solid Si3N4 favoured; the precursor by itself deposits more if its residues can form HfC", "450 to 500 °C": "no growth of HfSi; the precursor by itself deposits more if its residues can form HfC", "525 to 625 °C": "no growth of HfSi", "650 °C": "no growth of HfSi; the precursor by itself deposits more if its residues can form HfC"}, "rev-vdW-DF2, if a metal atom can join or leave the film with one halogen, as at a kink": {"50 to 225 °C": "no growth of HfSi, with solid C favoured", "250 to 275 °C": "unlimited growth, off the film's composition, with solid C favoured; the precursor by itself deposits more if its residues can form HfC", "300 to 325 °C": "no growth of HfSi, with solid C favoured", "350 °C": "no growth of HfSi, with solid C favoured; the precursor by itself deposits more if its residues can form HfC", "375 to 650 °C": "no growth of HfSi, with solid C favoured"}}, "one_simulated_cycle": {"about": "Cycle 100 of rev-vdW-DF2's simulation at 250 °C, on each nm². Only the largest amounts are given.", "doses": [{"dose": "Hf(N(CH3)2)4", "gases_given_off_less_taken_up": {"CH3NCH2(g)": 0.57, "H2(g)": 0.39, "Hf(N(CH3)2)4(g)": -0.22, "HCN(g)": 0.01}, "left_after_its_purge": {"Si*": 15, "N*": 7.8, "C2*": 0.99, "Hf(CH3NCH2)(N(CH3)2)*": 0.65}, "change_in_solids": {"HfSi(s)": 0.13, "HfSi2(s)": -0.061}}, {"dose": "SiH2I2", "gases_given_off_less_taken_up": {"H2(g)": 46, "SiH2I2(g)": -46, "SiI2(g)": 45, "SiI4(g)": 0.42, "CH3NCH2(g)": 0.23, "C2H2(g)": 0.054, "HCN(g)": 0.016}, "left_after_its_purge": {"Si*": 15, "N*": 7.8, "C2*": 0.97, "Hf(CH3NCH2)(N(CH3)2)*": 0.51}, "change_in_solids": {"HfSi2(s)": 0.28, "HfSi(s)": -0.13}}], "atoms_still_piling_up_in_each_cycle": {"N": 0.038}}, "simulated_window_up_to_400_°C": {"rev-vdW-DF2": "none", "r²SCAN+rVV10": "none", "optB88-vdW": "none", "RPBE": "none", "agreement": "No functional has one.", "rev-vdW-DF2, if every adsorbate crowds every other": "none", "rev-vdW-DF2, if a metal atom can join or leave the film with one halogen, as at a kink": "none"}}